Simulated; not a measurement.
{"formula": "BaCaFe4O7", "space_group": "Cc", "property": "magnetic ground state among collinear orders", "method": {"name": "r²SCAN+U (U = 2.5 eV on Fe)", "program": "dft", "known_error": "On oxides and halides with a U in our tests, it told rightly whether a magnet has a net moment or is an antiferromagnet in 158 of 184, missed measured ordered moments by 0.3 μB on average, and gave an order to 10 of 11 that really have none. Its competing phases and elements may have used one too. Put on one zero, their energies agreed within 0.13 meV per atom in nine of ten, but about one magnetic run in fifty ended in another state."}, "notes": ["The moments are spins alone, and a site's is that within a sphere whose radius is about 0.4 of its atom's shortest bond.", "A label such as Fe1 counts that element's sites, in the structure's order.", "In our tests on oxides, the gap in r²SCAN with a U missed measured ones by 0.5 eV on average, and was about as often too wide as too narrow.", "With a U, an order of the d orbitals can distort a crystal far more than it really does."], "caution": "Some of these results are doubtful; see the notes after them.", "values": {"magnetic_order": "antiferromagnetic", "kind_of_order_is_decided_in_this_method": true, "net_moment_μB_per_formula_unit": 0.0, "site_moments_μB": {"Fe1": [3.7, -3.7], "Fe2": [3.68, -3.68], "Fe3": [3.21, -3.21], "Fe4": [3.19, -3.19], "O1": [0.05, -0.05], "O3": [0.15, -0.15], "O2": [0.24, -0.24], "O4": [0.12, -0.12], "O7": [0.11, -0.11]}, "list_of_orders": [{"order": "spins opposed in all of the Fe3–Fe4 pairs at 2.89 Å, none of the Fe2–Fe4 pairs at 2.94 Å, none of the Fe1–Fe3 pairs at 3.17 Å and all of the Fe1–Fe2 pairs at 3.19 Å", "energy_meV_per_magnetic_atom": -95}, {"order": "spins opposed in half of the Fe3–Fe4 pairs at 2.89 Å, none of the Fe2–Fe4 pairs at 2.94 Å, half of the Fe1–Fe3 pairs at 3.17 Å and all of the Fe1–Fe2 pairs at 3.19 Å", "energy_meV_per_magnetic_atom": -90}, {"order": "the ground state's order (spins opposed in all of the Fe3–Fe4 pairs at 2.89 Å, all of the Fe2–Fe4 pairs at 2.94 Å, all of the Fe1–Fe3 pairs at 3.17 Å and all of the Fe1–Fe2 pairs at 3.19 Å)", "energy_meV_per_magnetic_atom": -86}, {"order": "parallel spins", "energy_meV_per_magnetic_atom": 0}]}, "structure": {"cell": {"a": 6.433, "b": 10.957, "c": 10.348, "beta": 91.28}, "sites": [["Ba", "4a", 0, 0.1693, 0], ["Ca", "4a", 0.0056, 0.1697, 0.624], ["Fe", "4a", 0.0089, 0.4933, 0.5615], ["Fe", "4a", 0.2656, 0.0868, 0.3144], ["Fe", "4a", 0.2804, 0.4255, 0.8165], ["Fe", "4a", 0.4738, 0.1828, 0.809], ["O", "4a", 0.002, 0.5, 0.2454], ["O", "4a", 0.0421, 0.0166, 0.7771], ["O", "4a", 0.2453, 0.2444, 0.2493], ["O", "4a", 0.269, 0.4592, 0.0025], ["O", "4a", 0.277, 0.2822, 0.7117], ["O", "4a", 0.3046, 0.1023, 0.495], ["O", "4a", 0.4302, 0.1578, 0.9912]], "relaxed_in": "r²SCAN+U (U = 2.5 eV on Fe)", "starting_structure": "a calculated one from the Open Quantum Materials Database"}, "ground_state": {"method": "r²SCAN+U", "program": "dft", "energy_above_hull_meV_per_atom": 23}, "notes_on_the_results": {"notes": ["By their coarse meshes of k-points, the list's energies can be several meV off.", "The crystal's relaxation began in space group P31c with 26 atoms in the primitive cell, and didn't keep that symmetry.", "Started from a learned potential's guess instead, DFT relaxes the crystal into another form, with space group Cc and 13.99 Å³ per atom, which is 3 meV per atom lower. That form is antiferromagnetic, with moments of up to 3.69 μB within atomic spheres.", "The lowest calculated mixture of competing phases rests on the fitted energy of Fe, with which that metal's compounds are usually off by 0.1 eV for each of its atoms, and seldom by over 0.3. Alloys and other metal-rich compounds of Fe are left out in r²SCAN+U, and one of them might lower the mixture.", "Spins are opposed in all of the Fe3–Fe4 pairs at 2.94 Å and in none of the Fe2–Fe3 pairs at 3.12 Å.", "This is the lowest state found from 74 collinear starts. The list's distances and energies, per Fe, are from rougher runs with fewer k-points, on the structure relaxed from parallel spins. With the two compared states relaxed and with the full k-points, this state lies 121 meV per Fe below parallel spins. The order that is lowest in the list was relaxed too, and ended clearly higher. The list leaves out further states, from −85 up.", "The electrons with a U may settle in several states, and this is the lowest that a search found in this cell. The orbitals with a U have less symmetry than the starting structure, and the atoms were free to follow. A run that starts from free atoms' orbitals, with high parallel spins, ends instead in a metal. Before DFT's relaxation, which may have begun from a structure that a learned potential had relaxed, that lies 9 meV per atom above the lowest state that a search of the orbitals finds."]}}